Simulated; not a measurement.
{"formula": "Te", "space_group": "R-3", "property": "effective masses", "method": {"name": "r²SCAN+rVV10 without spin–orbit coupling or phonons, as the bare bands' conductivity masses, averaged over each edge's carriers at 300 K", "program": "The DFT code and BoltzTraP2 26.3.1", "known_error": "We have no test on crystals of molecules, whose masses depend strongly on the functional, and whose real carriers often hop as small polarons."}, "notes": ["A carrier's mass is the harmonic mean over directions.", "The distance to the next band is the least at one k-point, among the states within 0.1 eV of the edge.", "Spin–orbit coupling on its heavy atoms can change the masses markedly.", "Coordinates of k are in the reciprocal axes of the conventional cell.", "The remaining notes are on the crystal's structure and ground state.", "Without spin–orbit coupling, a narrow gap in r²SCAN+rVV10 of a compound of Sb, Te, Hg or Tl can be too wide as well as too narrow."], "values": {"electron_mass_mₑ": 0.2, "electron_masses_by_direction_mₑ": {"in the ab plane": 0.16, "along c": 0.35}, "electron_density_of_states_mass_mₑ": 0.58, "effective_density_of_conduction_states_at_300_K_per_cm3": 1.1e+19, "conduction_bottom_at": "near k = (0, 0, 0.38)", "distance_to_the_next_conduction_band_eV": 0.21, "hole_mass_mₑ": 0.25, "hole_masses_by_direction_mₑ": {"in the ab plane": 0.2, "along c": 0.47}, "hole_density_of_states_mass_mₑ": 1.9, "effective_density_of_valence_states_at_300_K_per_cm3": 6.6e+19, "valence_top_at": "near k = (0.2, −0.17, 0.18)", "distance_to_the_next_valence_band_eV": 0.0}, "measured": ["Measured on Te (P3121): electron mass 0.08 m_e.", "Measured on Te (P3121): electron mass 0.186 m_e (single crystal, in the basal plane, at photon energy 73.4 meV, nonparabolic band, cyclotron resonance).", "Measured on Te (P3121): electron mass 0.07 m_e (along c).", "Measured on Te (P3121): electron mass 0.08 m_e (density-of-states).", "Measured on Te (P3121): electron mass 0.079 m_e (single crystal, along c, 300 K, at photon energy 44.3 meV, nonparabolic band, cyclotron resonance).", "Measured on Te (P3121): electron mass 0.104 m_e (in the basal plane).", "Measured on Te (P3121): hole mass 0.19 m_e (density-of-states).", "Measured on Te (trigonal, P3121): hole mass 0.114 m_e (in the basal plane).", "Measured on Te (P3121): hole mass 0.22 m_e (along c).", "Measured on Te (P3121): hole mass 0.109 m_e (single crystal, in the basal plane, low temperature, small systematic error from permittivity used, cyclotron resonance).", "Measured on Te (P3121): hole mass 0.26 m_e (along c).", "Measured on Te (P3121): hole mass 0.19 m_e."], "structure": {"cell": {"a": 12.228, "c": 4.813}, "sites": [["Te", "18f", 0.0377, 0.2191, 0.1476]], "relaxed_in": "r²SCAN+rVV10", "starting_structure": "a calculated one from the Alexandria database"}, "ground_state": {"method": "r²SCAN+rVV10", "program": "dft", "energy_above_hull_meV_per_atom": 27, "magnetic_order": "none"}, "notes_on_the_results": {"notes": ["The remaining notes are on the crystal's structure and ground state.", "The crystal lies 27 meV per atom above another structure of this formula, a measured one (COD 9008580) in space group P3_221, whose strongest bonds, judged by their lengths, form chains."]}, "run_times": {"this_property": ["r²SCAN+rVV10 single point with band energies, 3 runs (6 atoms, 112 k-points): from 7 s (bands at 1 k-point) to 14 s (bands at 62 k-points) on 4 vCPUs (AMD EPYC), summing to 33 s.", "r²SCAN+rVV10 single point with band energies, 4 runs (6 atoms, 112 k-points): from 8 s (bands at 320 k-points) to 19 s (bands at 255 k-points) on 16 vCPUs, summing to 52 s.", "BoltzTraP2, band interpolation and Boltzmann transport (6 atoms, 5 bands, 622 irreducible k-points): 29 s on 4 vCPUs (Intel Xeon).", "Together these used 18 vCPU-minutes."]}}